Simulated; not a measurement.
{"formula": "Ba2IrAgZn6", "space_group": "Fm-3m", "property": "plasma frequency and Fermi velocity", "method": {"name": "r²SCAN", "program": "The DFT code and BoltzTraP2 26.3.1", "known_error": "In our tests on 28 metals, its plasma frequencies missed the measured ones by 13% in the median and were mostly too high, most of all in the magnets Fe and FeSn, at 1.7 and 2.6 times the measured."}, "notes": ["BoltzTraP2 interpolated the bands from 9880 irreducible k-points. The sums over the Fermi surface are at 300 K, without spin–orbit coupling. The plasma frequency is Drude's, unscreened. All electrons are taken to have one mean free path λ, which isn't calculated. Correlations that make electrons heavier are left out."], "values": {"plasma_frequency_eV": 2.02, "rms_fermi_velocity_1e5_m_per_s": 3.04, "resistivity_times_mean_free_path_1e-16_ohm_m2": 45.0}, "structure": {"cell": {"a": 9.833}, "sites": [["Ba", "8c", 0.25, 0.25, 0.25], ["Ir", "4a", 0, 0, 0], ["Ag", "4b", 0.5, 0.5, 0.5], ["Zn", "24e", 0.2458, 0, 0]], "relaxed_in": "r²SCAN", "starting_structure": "a calculated one from the Alexandria database"}, "ground_state": {"method": "r²SCAN", "program": "dft", "energy_above_hull_meV_per_atom": 94, "magnetic_order": "none"}, "notes_on_the_results": {"notes": ["On their own k-mesh, these sums have 0.40 states per eV and atom at the Fermi level."]}, "run_times": {"this_property": ["r²SCAN single point with band energies, 3 runs (10 atoms, 6×6×6 k-mesh): from 27 s (bands at 20 k-points) to 45 s (bands at 84 k-points) on 4 vCPUs (Intel Xeon), summing to 1.8 min.", "r²SCAN single point with band energies, 17 runs (10 atoms, 6×6×6 k-mesh): from 7 s (bands at 220 k-points) to 97 s (bands at 1,976 k-points) on 16 vCPUs, summing to 12 min.", "BoltzTraP2, band interpolation and Boltzmann transport, 6 runs (10 atoms, 4 bands): from 4 s (20 irreducible k-points) to 27 s (1,330 irreducible k-points) on 4 vCPUs (AMD EPYC), summing to 60 s.", "BoltzTraP2, band interpolation and Boltzmann transport, 2 runs (10 atoms, 4 bands): 2.4 min (3,654 irreducible k-points) and 17 min (9,880 irreducible k-points) on 32 vCPUs (AMD EPYC).", "Together these used 14 vCPU-hours."]}}